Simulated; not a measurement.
{"formula": "SnSe2", "space_group": "R-3m", "property": "large polarons", "method": {"name": "r²SCAN+rVV10, by Fröhlich's model and Feynman's solution of it, from the band masses, the Born charges and the vibrations at Γ, with the response to a field in r²SCAN", "program": "dft", "known_error": "In our tests on six simple semiconductors and halides, the electrons' coupling lay within 20% of the value that follows from measurements in five (listed by Devreese, arXiv:cond-mat/0004497) and was half of it in CuCl (whose measured phonon we took from memory), and holes, edges of d or f bands and compounds of Pb, Bi or Po weren't tested."}, "notes": ["Spin–orbit coupling is left out. Where an edge is made of the levels of Sn or Se, other than s levels, it can change that carrier's mass severalfold, and the other values change with the mass.", "Masses are in electron masses, at the polar phonons' energy from each band edge, and α is the Fröhlich coupling. The model leaves out short-range forces, which can trap a carrier whatever its α.", "Here k is in the reciprocal vectors of the cell that is given."], "caution": "Some of these results are doubtful; see the notes after them.", "values": {"electron_frohlich_coupling": 0.699, "electron_polaron_binding_meV": 18, "electron_polaron_mass_m_e": 0.37, "hole_frohlich_coupling": null, "hole_polaron_binding_meV": null, "hole_polaron_mass_m_e": null, "mean_longitudinal_polar_phonon_meV": 25}, "structure": {"cell": {"a": 3.824, "c": 19.029}, "sites": [["Sn", "3a", 0, 0, 0], ["Se", "6c", 0, 0, 0.2506]], "relaxed_in": "r²SCAN+rVV10", "starting_structure": "a calculated one from the Alexandria database"}, "ground_state": {"method": "r²SCAN+rVV10", "program": "dft", "energy_above_hull_meV_per_atom": 6, "magnetic_order": "none"}, "notes_on_the_results": {"notes": ["ε∞ is 8.19 and ε₀ is 15.1, and 1/ε∞ − 1/ε₀, as a mean over directions, is 0.0514. The longitudinal polar modes that screen most lie between 22 and 27 meV.", "Electrons, at the zone-boundary point k = (0, 0.5, 1): the conductivity mass is 0.33, and α uses ⟨√m⟩² = 0.35. Summed over the polar modes, α is 0.70, and with a mean phonon of 25 meV the length √(ħ/2mω) is 20.8 Å. The polaron is bound by 17.8 meV, and its mass is 0.37. By direction and band, the masses run from about 0.21 to 0.67 or more, so one mass stands for them only roughly.", "Holes, at a point near k = (0.15, 0.15, 0): the conductivity mass is 0.71, and α uses ⟨√m⟩² = 0.87. Summed over the polar modes, α is 1.13, and with a mean phonon of 25 meV the length √(ħ/2mω) is 13.1 Å. The polaron is bound by 29.4 meV, and its mass is 0.91. With the band's anisotropy, the coupling is taken to add to the polaron's mass as α = 1.38 would in a round band. By direction and band, the masses run from about 0.33 to 1.8 or more, so one mass stands for them only roughly. None of these numbers for the holes counts as a value, since in r²SCAN+rVV10 another valley at a point near k = (0, 0.15, 1.1), or a flat stretch of the band, lies within 0.05 eV of their edge, and the model leaves that out.", "With so narrow a calculated gap, ε∞ and a light band's mass can be far off, and the polarons' values with them.", "The remaining notes are on the crystal's structure and ground state.", "The crystal's relaxation began in space group C2/m with 3 atoms in the primitive cell, and ended within 0.03 Å of the higher symmetry of space group R-3m.", "The crystal lies 6 meV per atom above another structure of this formula, a measured one (COD 1548807) in space group P-3m1.", "At its size, the gap in r²SCAN+rVV10 is typically 20 to 40% too narrow, by our tests, and can be under half the real one."]}, "run_times": {"this_property": ["r²SCAN+rVV10 finite-difference Γ-point phonons with their ground state (3 atoms, 500 k-points): 13 s on 16 vCPUs (AMD EPYC).", "r²SCAN DFPT permittivity and Born charges with their ground state (3 atoms, 500 k-points, further k-points of its own for the field's response): 38 s on 4 vCPUs (AMD EPYC).", "r²SCAN+rVV10 single point with band energies, 5 runs (3 atoms, 256 k-points): from 5 s (bands at 11 k-points) to 7 s (bands at 1 k-point) on 4 vCPUs (AMD EPYC), summing to 30 s.", "Together these used 8.0 vCPU-minutes."]}}